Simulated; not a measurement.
{"formula": "Se2Br", "space_group": "C2/m", "property": "relaxed structure and formation energy", "method": {"name": "r²SCAN+rVV10", "program": "dft", "known_error": "On crystals of molecules or chains in our tests, it missed measured formation enthalpies by 0.07 eV per atom and volumes by 3% on average. Its competing phases and elements may have used any of our builds. Put on one zero, their energies agreed within 0.13 meV per atom in nine of ten, but about one magnetic run in fifty ended in another state."}, "notes": ["The hull is built from a list of measured and predicted phases of these elements, in the same method. Most of those were relaxed by a learned potential and then loosely by DFT, which in a few left the potential's cell as it was.", "A label such as Se1 counts that element's sites, in the structure's order."], "caution": "Some of these results are doubtful; see the notes after them.", "values": {"formation_energy_eV_per_atom": -0.041, "energy_above_hull_meV_per_atom": 23, "cohesive_energy_eV_per_atom": 2.34, "band_gap_eV": 0.74, "gap_is_direct": false, "least_direct_gap_eV": 1.1, "density_g_per_cm3": 4.74, "volume_Å3_per_atom": 27.79, "magnetic_order": "none", "dimensions_of_bonding": 1, "is_polar": false, "nearest_neighbours_Å": {"Se–Se": 2.44, "Se–Br": 2.73}, "neighbours": {"Se1": "3 Se (1 at 2.44 and 2 at 2.53 Å)", "Se2": "2 Se at 2.53 Å and 2 Br at 2.73 Å", "Br": "2 Se at 2.73 Å (84° apart)"}, "lowest_mixture_of_other_formulas": [{"formula": "Se", "share_of_atoms": 0.583}, {"formula": "SeBr4", "space_group": "C2/c", "share_of_atoms": 0.417, "formation_energy_eV_per_atom": -0.154, "structure_is_by_analogy": true}], "energy_above_that_mixture_meV_per_atom": 23}, "structure": {"cell": {"a": 13.12, "b": 3.648, "c": 7.642, "beta": 114.25}, "sites": [["Se", "4i", 0.0464, 0, 0.1745], ["Se", "4i", 0.4324, 0, 0.2376], ["Br", "4i", 0.1886, 0, 0.6608]], "relaxed_in": "r²SCAN+rVV10", "before_relaxation": {"source": "a calculated one from the Alexandria database", "space_group": "C2/m", "cell": {"a": 14.202, "b": 3.69, "c": 7.838, "beta": 109.29}, "sites": [["Se", "4i", 0.0394, 0, 0.1655], ["Se", "4i", 0.4354, 0, 0.2433], ["Br", "4i", 0.1755, 0, 0.6518]]}}, "notes_on_the_results": {"notes": ["DFT reaches this structure both by itself and after a learned potential has taken the relaxation's first steps. No distortion of lower symmetry was looked for, except any that an order of spins or orbitals brings, so the crystal may be unstable against one.", "The strongest bonds, judged by their lengths, form chains, and the shortest contact between those is Se–Br at 3.41 Å.", "The formation energy is relative to trigonal Se and solid Br₂.", "Another structure of this formula, one built by analogy with a form of Te₂Br, in space group Pnma, lies 6 meV per atom below the crystal. That structure has a formation energy of −0.047 eV per atom and 26.9 Å³ per atom, and is listed with 24 atoms in its primitive cell. On its own mesh of k-points, that structure's gap is 0.8 eV in r²SCAN+rVV10 (a full calculation, which looks between those k-points, may find it up to 1 eV narrower, or closed).", "No moments survive from a start with parallel spins.", "The band gap is indirect, from the zone-boundary point k = (0, 0, 0.5) to a point near k = (1.03, 0, −0.32). The least direct gap lies at a point near k = (0.48, 0, −0.53). Here k is in the reciprocal axes of the conventional cell.", "At its size, the gap in r²SCAN+rVV10 is typically 20 to 40% too narrow, by our tests, and can be under half the real one."]}, "run_times": {"relaxation_and_ground_state": ["The learned potential PET-MAD, first guess at the structure, which DFT may not use (6 atoms): 11 s on 4 vCPUs (Intel Xeon).", "r²SCAN+rVV10 single point, 2 runs (6 atoms, 60 k-points, spin-polarised): 12 to 14 s each on 4 vCPUs (Intel Xeon).", "r²SCAN+rVV10 relaxation, 3 runs (6 atoms): from 2 s (108 k-points, 2 steps) to 14 s (225 k-points, 8 steps) on 16 vCPUs, summing to 21 s.", "r²SCAN+rVV10 relaxation, 2 runs (6 atoms, 36 k-points): 16 s (6 steps) and 20 s (7 steps) on 4 vCPUs (Intel Xeon).", "r²SCAN+rVV10 single point with band energies (6 atoms, 144 k-points, bands at 227 k-points): 4 s on 16 vCPUs (AMD EPYC).", "r²SCAN+rVV10 single point with band energies (6 atoms, 144 k-points, bands at 48 k-points): 13 s on 4 vCPUs (Intel Xeon).", "Together these used 12 vCPU-minutes."]}}